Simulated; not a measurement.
{"case": "Bi in place of As at the interface of Al₀.₅Ga₀.₅As on GaAs(001)", "method": "The results below are calculated by density functional theory, and not measured. Each follows the name of its functional. The learned potential PET-MAD relaxed 71 starting structures. From its lowest and displacements of the best, r²SCAN in our DFT code (PAW, 500 eV, Gaussian smearing of 0.1 eV) relaxed 18 to 0.02 eV/Å on a shifted 3×3 k-mesh, and gave the listed sites' values on 7×7. The cell keeps the clean superlattice's size. HSE06, also in our DFT code, ran on the whole cell at r²SCAN's structures. Its value is its difference from r²SCAN on 2×2, added to r²SCAN's. Taking that on 2×2 with another shift instead moves the energies and shifts that are given by up to 0.01 eV. Band edges are the bulk crystal's in the same functional, placed in the cell by the potential at its atoms. For the lower density, only each region's lowest site, and any undistorted rival of a distorted one, were relaxed again by r²SCAN in a wider cell, with spin where they had it and values on 4×4. The meshes leave a change of under about 0.03 eV between the densities unresolved. A site has spin only where a moment is given. Nothing has spin–orbit coupling.", "check_against_measurements": "Eight partition energies, of B, P and As between Si or Ge and SiGe and of Be and Zn at junctions on GaAs and InP, were compared with values worked out from measured concentrations, after scaling to the measured alloy where that differed. r²SCAN had the preferred side right in all eight and missed them by 0.05 eV (root mean square), and HSE06 by 0.07 eV, against 0.12 eV for guessing no preference. Arsenic was tested only against Ge, and the values on Si are means over two ordered alloys, of which that with 25% Ge gave P no preference. No measurement tested the segregation energies to the interface itself, the shifts, the offsets, any interstitial, any other dopant or host, or any other sort of junction.", "numerical_checks": "In 13 cases at such junctions, r²SCAN single points in VASP came within 0.02 eV of our DFT code's for one segregation energy each and any shift, and a finer k-mesh moved those by up to 0.02 eV. A longer search found no lower site for that energy. In eight more, with Li, Na, Cu, Br, Tl, Pb, Sc and Cd, r²SCAN in VASP came within 0.03 eV.", "limits": "This is one ordered interface at 0 K, with one dopant atom in each cell. It has no steps, dislocations, vacancies, clusters or second phases, which can dominate a real sample, and nothing tests whether so much of the dopant would dissolve.", "interface": "Calculated figures here are r²SCAN's, unless another method is named. The cell is a coherent (001) superlattice of 28 Å of GaAs and 28 Å of Al₀.₅Ga₀.₅As, in the zinc-blende structure, at r²SCAN's lattice constant of GaAs (a = 5.667 Å). The Al₀.₅Ga₀.₅As is compressed by 0.1% in the plane. The Al₀.₅Ga₀.₅As is an ordered stand-in for the random alloy, in which every As has two Al and two Ga neighbours. Its cations have the CuAu order, along an axis in the interface's plane. The two crystals share a plane of As at each interface, which is counted with the crystal below it. The atoms and the period were relaxed in r²SCAN from the ideal lattice's sites. No intermixed or stepped interface was tried, and there are no dislocations.", "definitions": "The segregation energy is that of the cell with Bi on the lowest site found at the interface, less that with it on the lowest found in one side's interior, both in place of As. It is negative where the dopant prefers the interface, which reaches from about 3.5 Å under the boundary to 3.6 Å over it. The boundary is the height at which GaAs, below, meets Al₀.₅Ga₀.₅As. The energies in sites count from that lowest site at the interface. Every cell is neutral and has one dopant, so in an interior too the dopants form a sheet. Its carriers can pass to the other side, 1 to 2 nm away, so that reference isn't a bulk crystal's at a set Fermi level. The shift is the rise that the dopant gives to the bands of Al₀.₅Ga₀.₅As against those of GaAs, from the electrostatic potential at each side's deep atoms, followed along its slope to the boundary. Only one of the cell's two interfaces is doped. An offset is the edge of Al₀.₅Ga₀.₅As less that of GaAs. It wasn't tried in place of Ga or Al or as an interstitial, where it may lie lower.", "dopant_density_in_1e14_per_cm2": 1.56, "segregation_energy_eV": {"from the interior of GaAs": {"r2SCAN": 0.0, "HSE06": 0.0}, "from the interior of Al₀.₅Ga₀.₅As": {"r2SCAN": -0.19, "HSE06": -0.16}}, "band_offset_shift_eV": {"r2SCAN": 0.0, "HSE06": 0.0}, "lowest_site_at_the_interface": {"relaxed_in": "r2SCAN", "place": "the third atomic layer of GaAs", "sort": "in place of As", "height_over_the_boundary_A": -2.8, "neighbours": "4 Ga at 2.63 Å", "replaces_atom": 69}, "partition_energy_eV": {"inside Al₀.₅Ga₀.₅As less inside GaAs": {"r2SCAN": 0.19, "HSE06": 0.17}}, "band_offsets_eV": {"r2SCAN": {"clean": {"valence": -0.25, "conduction": 0.26}, "doped": {"valence": -0.25, "conduction": 0.26}}, "HSE06": {"clean": {"valence": -0.25, "conduction": 0.24}, "doped": {"valence": -0.25, "conduction": 0.24}}}, "at_a_lower_density_in_r2SCAN": {"dopant_density_in_1e14_per_cm2": 0.78, "segregation_energy_eV": {"from the interior of GaAs": 0.0, "from the interior of Al₀.₅Ga₀.₅As": -0.19}, "band_offset_shift_eV": 0.0, "neighbours_at_the_interface": "4 Ga at 2.64 Å"}, "sites": [{"relaxed_in": "r2SCAN", "place": "the interior of GaAs", "sort": "in place of As", "height_over_the_boundary_A": -14.2, "neighbours": "4 Ga at 2.63 Å", "replaces_atom": 37, "counts_as_the_interface": false, "energy_eV": {"r2SCAN": 0.0, "HSE06": 0.0}}, {"relaxed_in": "r2SCAN", "place": "the seventh atomic layer of GaAs", "sort": "in place of As", "height_over_the_boundary_A": -8.5, "neighbours": "4 Ga at 2.63 Å", "replaces_atom": 53, "counts_as_the_interface": false, "energy_eV": {"r2SCAN": 0.0}}, {"relaxed_in": "r2SCAN", "place": "the third atomic layer of GaAs", "sort": "in place of As", "height_over_the_boundary_A": -2.8, "neighbours": "4 Ga at 2.63 Å", "replaces_atom": 69, "counts_as_the_interface": true, "energy_eV": {"r2SCAN": 0.0, "HSE06": 0.0}, "band_offset_shift_eV": {"r2SCAN": 0.0, "HSE06": 0.0}}, {"relaxed_in": "r2SCAN", "place": "the first atomic layer of GaAs", "sort": "in place of As", "height_over_the_boundary_A": 0.0, "neighbours": "3 Ga at 2.63 Å and 1 Al at 2.64 Å", "replaces_atom": 77, "counts_as_the_interface": true, "energy_eV": {"r2SCAN": 0.09, "HSE06": 0.08}, "band_offset_shift_eV": {"r2SCAN": -0.01, "HSE06": -0.01}}, {"relaxed_in": "r2SCAN", "place": "the second atomic layer of Al₀.₅Ga₀.₅As", "sort": "in place of As", "height_over_the_boundary_A": 2.8, "neighbours": "2 Ga at 2.63 Å and 2 Al at 2.64 Å", "replaces_atom": 85, "counts_as_the_interface": true, "energy_eV": {"r2SCAN": 0.19}, "band_offset_shift_eV": {"r2SCAN": 0.0}}, {"relaxed_in": "r2SCAN", "place": "the interior of Al₀.₅Ga₀.₅As", "sort": "in place of As", "height_over_the_boundary_A": 14.2, "neighbours": "2 Ga at 2.63 Å and 2 Al at 2.64 Å", "replaces_atom": 117, "counts_as_the_interface": false, "energy_eV": {"r2SCAN": 0.19, "HSE06": 0.16}}], "change_in_an_electrons_potential_energy": {"about": "In r²SCAN, with the dopant on that lowest site: the median over the other atoms in slices of 4 Å, against the deep atoms of GaAs.", "height_over_the_boundary_A": [-26, -22, -18, -14, -10, -6, -1, 2, 6, 10, 14, 18, 22, 26, 28], "eV": [0.0, 0.0, 0.0, 0.0, 0.0, -0.01, -0.01, -0.01, 0.0, 0.0, 0.0, 0.0, 0.0, 0.0, 0.0]}, "structures": {"about": "Cartesian positions in Å, both relaxed in r²SCAN. The doped one has the lowest site at the interface, and began from PET-MAD's relaxed structure. Atoms count from 1.", "cell": [[8.0147, 0.0, 0.0], [0.0, 8.0147, 0.0], [0.0, 0.0, 56.7324]], "boundary_z": 27.62, "clean": ["Ga 0.001 0.000 0.704", "Ga 4.008 4.008 0.704", "Ga 4.007 0.001 0.701", "Ga 0.001 4.008 0.701", "As 2.005 0.001 2.119", "As 6.013 4.009 2.119", "As 6.011 -0.002 2.119", "As 2.004 4.005 2.119", "Ga 2.004 2.003 3.536", "Ga 6.013 6.011 3.536", "Ga 2.005 6.011 3.534", "Ga 6.011 2.003 3.533", "As 4.008 2.004 4.951", "As 0.002 6.010 4.951", "As 4.009 6.010 4.951", "As 0.000 2.002 4.951", "Ga 0.001 -0.001 6.368", "Ga 4.008 4.007 6.368", "Ga 4.008 0.000 6.367", "Ga 0.001 4.006 6.367", "As 2.005 0.000 7.784", "As 6.012 4.008 7.785", "As 6.012 0.000 7.784", "As 2.005 4.006 7.784", "Ga 2.004 2.003 9.201", "Ga 6.012 6.011 9.202", "Ga 2.005 6.011 9.200", "Ga 6.010 2.004 9.200", "As 4.008 2.005 10.618", "As 0.001 6.011 10.617", "As 4.008 6.012 10.618", "As -0.001 2.004 10.617", "Ga -0.001 0.000 12.034", "Ga 4.007 4.008 12.035", "Ga 4.006 0.001 12.034", "Ga 0.000 4.008 12.034", "As 2.003 0.002 13.451", "As 6.010 4.010 13.451", "As 6.010 0.003 13.450", "As 2.003 4.009 13.451", "Ga 2.001 2.006 14.867", "Ga 6.009 6.014 14.867", "Ga 2.002 6.013 14.868", "Ga 6.008 2.006 14.867", "As 4.005 2.007 16.284", "As -0.002 6.013 16.284", "As 4.006 6.014 16.284", "As -0.003 2.006 16.284", "Ga -0.002 0.002 17.700", "Ga 4.005 4.010 17.701", "Ga 4.004 0.003 17.701", "Ga -0.003 4.010 17.700", "As 2.000 0.003 19.118", "As 6.008 4.011 19.118", "As 6.008 0.004 19.117", "As 2.000 4.010 19.117", "Ga 2.001 2.007 20.535", "Ga 6.008 6.015 20.534", "Ga 2.001 6.014 20.534", "Ga 6.008 2.007 20.534", "As 4.004 2.006 21.951", "As -0.003 6.013 21.950", "As 4.004 6.014 21.951", "As -0.003 2.007 21.951", "Ga -0.002 0.002 23.366", "Ga 4.005 4.010 23.366", "Ga 4.005 0.002 23.368", "Ga -0.003 4.010 23.368", "As 2.000 0.000 24.783", "As 6.007 4.008 24.783", "As 6.011 0.001 24.783", "As 2.003 4.008 24.783", "Ga 2.004 2.004 26.198", "Ga 6.011 6.012 26.198", "Ga 2.004 6.011 26.201", "Ga 6.012 2.004 26.201", "As 4.006 2.003 27.619", "As -0.002 6.011 27.619", "As 4.009 6.009 27.619", "As 0.003 2.003 27.619", "Al 0.002 -0.001 29.036", "Al 4.009 4.006 29.037", "Ga 4.009 -0.001 29.037", "Ga 0.001 4.007 29.036", "As 2.002 -0.002 30.456", "As 6.010 4.006 30.456", "As 6.015 -0.003 30.457", "As 2.007 4.004 30.457", "Al 2.006 2.000 31.876", "Al 6.012 6.009 31.876", "Ga 2.005 6.008 31.878", "Ga 6.013 2.002 31.878", "As 4.007 2.003 33.297", "As -0.002 6.010 33.297", "As 4.012 6.006 33.297", "As 0.006 1.998 33.297", "Al 0.002 -0.003 34.717", "Al 4.009 4.004 34.717", "Ga 4.010 -0.003 34.718", "Ga 0.001 4.005 34.717", "As 2.003 -0.001 36.137", "As 6.010 4.007 36.137", "As 6.016 -0.005 36.137", "As 2.008 4.002 36.137", "Al 2.005 2.001 37.557", "Al 6.012 6.008 37.557", "Ga 2.005 6.008 37.557", "Ga 6.012 2.001 37.558", "As 4.006 2.004 38.977", "As -0.002 6.011 38.977", "As 4.011 6.006 38.978", "As 0.004 1.999 38.977", "Al 0.000 -0.002 40.397", "Al 4.007 4.005 40.398", "Ga 4.007 -0.002 40.398", "Ga 0.000 4.005 40.397", "As 2.001 0.001 41.818", "As 6.008 4.009 41.818", "As 6.013 -0.004 41.818", "As 2.006 4.003 41.817", "Al 2.002 2.002 43.238", "Al 6.010 6.010 43.238", "Ga 2.002 6.010 43.238", "Ga 6.010 2.003 43.238", "As 4.003 2.006 44.658", "As -0.004 6.013 44.658", "As 4.008 6.008 44.658", "As 0.001 2.001 44.658", "Al -0.003 0.000 46.078", "Al 4.004 4.007 46.078", "Ga 4.004 0.000 46.078", "Ga -0.003 4.007 46.078", "As 1.998 0.004 47.498", "As 6.005 4.011 47.498", "As 6.011 -0.001 47.498", "As 2.003 4.006 47.498", "Al 2.001 2.005 48.918", "Al 6.008 6.012 48.918", "Ga 2.001 6.012 48.918", "Ga 6.008 2.005 48.918", "As 4.002 2.008 50.338", "As -0.005 6.015 50.338", "As 4.007 6.010 50.338", "As 0.000 2.002 50.338", "Al -0.002 0.001 51.759", "Al 4.005 4.009 51.759", "Ga 4.006 0.002 51.757", "Ga -0.002 4.008 51.757", "As 2.001 0.003 53.178", "As 6.008 4.012 53.178", "As 6.010 0.000 53.179", "As 2.003 4.006 53.179", "Al 2.003 2.005 54.598", "Al 6.010 6.013 54.598", "Ga 2.003 6.012 54.599", "Ga 6.010 2.006 54.599", "As 4.005 2.007 56.016", "As -0.002 6.013 56.016", "As 4.008 6.010 56.016", "As 0.000 2.003 56.016"], "doped": ["Ga 0.000 0.001 0.689", "Ga 4.007 4.008 0.690", "Ga 4.007 0.000 0.687", "Ga 0.000 4.008 0.687", "As 2.004 0.003 2.101", "As 6.011 4.010 2.101", "As 6.010 -0.001 2.101", "As 2.003 4.007 2.101", "Ga 2.004 2.004 3.514", "Ga 6.011 6.012 3.515", "Ga 2.004 6.012 3.512", "Ga 6.011 2.004 3.513", "As 4.007 2.005 4.927", "As 0.001 6.013 4.927", "As 4.006 6.013 4.927", "As 0.000 2.005 4.927", "Ga 0.001 0.002 6.340", "Ga 4.007 4.009 6.339", "Ga 4.007 0.002 6.340", "Ga 0.001 4.009 6.339", "As 2.004 0.002 7.754", "As 6.011 4.009 7.750", "As 6.011 0.002 7.753", "As 2.004 4.009 7.753", "Ga 2.005 2.006 9.167", "Ga 6.012 6.012 9.164", "Ga 2.004 6.012 9.167", "Ga 6.012 2.007 9.164", "As 4.010 2.008 10.579", "As -0.001 6.012 10.579", "As 4.010 6.012 10.579", "As -0.001 2.008 10.579", "Ga -0.002 0.002 11.989", "Ga 4.010 4.010 11.995", "Ga 4.012 0.002 11.988", "Ga 0.000 4.010 11.995", "As 2.005 0.003 13.393", "As 6.012 4.010 13.412", "As 6.012 0.003 13.407", "As 2.005 4.010 13.407", "Ga 2.006 1.999 14.812", "Ga 6.013 6.015 14.824", "Ga 2.005 6.021 14.812", "Ga 6.013 2.004 14.824", "As 4.002 1.999 16.231", "As 0.008 6.021 16.231", "As 4.002 6.021 16.231", "As 0.009 1.999 16.231", "Ga 0.003 0.003 17.658", "Ga 3.991 4.010 17.630", "Ga 4.009 0.002 17.659", "Ga 0.020 4.010 17.630", "As 2.006 0.001 19.081", "As 6.013 4.009 19.001", "As 6.014 0.002 19.074", "As 2.006 4.009 19.073", "Ga 2.006 2.006 20.498", "Ga 6.014 5.974 20.443", "Ga 2.006 6.011 20.498", "Ga 6.014 2.044 20.443", "As 4.037 2.031 21.886", "As -0.024 5.982 21.886", "As 4.037 5.982 21.886", "As -0.024 2.034 21.886", "Ga -0.122 0.001 23.238", "Ga 4.017 4.006 23.358", "Ga 4.135 -0.001 23.240", "Ga -0.002 4.008 23.361", "Bi 2.004 -0.003 24.784", "As 6.013 4.005 24.784", "As 6.015 -0.001 24.781", "As 2.009 4.006 24.790", "Ga 2.007 2.124 26.329", "Ga 6.017 6.003 26.210", "Ga 2.009 5.886 26.333", "Ga 6.015 2.008 26.212", "As 4.040 2.028 27.686", "As -0.026 5.983 27.687", "As 4.045 5.982 27.687", "As -0.024 2.027 27.687", "Al -0.001 -0.002 29.075", "Al 4.040 4.005 29.128", "Ga 4.010 -0.002 29.076", "Ga -0.043 4.005 29.129", "As 2.001 -0.001 30.494", "As 6.004 4.005 30.573", "As 6.015 -0.003 30.504", "As 2.001 4.005 30.501", "Al 2.001 2.001 31.919", "Al 6.009 6.026 31.947", "Ga 2.002 6.010 31.922", "Ga 6.009 1.984 31.950", "As 3.994 1.998 33.350", "As 0.002 6.018 33.350", "As 4.001 6.014 33.351", "As 0.008 1.994 33.350", "Al 0.003 -0.001 34.772", "Al 4.003 4.006 34.760", "Ga 3.996 -0.001 34.773", "Ga -0.001 4.006 34.761", "As 1.998 0.001 36.194", "As 6.006 4.009 36.176", "As 6.010 -0.003 36.180", "As 2.004 4.004 36.181", "Al 2.001 2.006 37.602", "Al 6.008 6.009 37.595", "Ga 2.001 6.007 37.602", "Ga 6.008 2.004 37.596", "As 4.004 2.007 39.015", "As -0.007 6.011 39.015", "As 4.009 6.007 39.015", "As -0.002 2.002 39.015", "Al -0.003 -0.001 40.429", "Al 4.006 4.007 40.432", "Ga 4.006 -0.001 40.429", "Ga -0.004 4.007 40.432", "As 1.999 0.002 41.845", "As 6.006 4.009 41.849", "As 6.011 -0.003 41.847", "As 2.004 4.005 41.846", "Al 2.002 2.003 43.262", "Al 6.009 6.011 43.264", "Ga 2.002 6.011 43.262", "Ga 6.009 2.003 43.263", "As 4.003 2.005 44.679", "As -0.004 6.013 44.679", "As 4.008 6.009 44.679", "As 0.001 2.001 44.679", "Al -0.001 0.000 46.095", "Al 4.006 4.007 46.095", "Ga 4.006 0.000 46.095", "Ga -0.001 4.007 46.094", "As 2.000 0.002 47.512", "As 6.008 4.009 47.511", "As 6.012 -0.003 47.511", "As 2.005 4.005 47.511", "Al 2.003 2.004 48.927", "Al 6.010 6.011 48.927", "Ga 2.003 6.011 48.927", "Ga 6.010 2.003 48.927", "As 4.005 2.006 50.343", "As -0.003 6.014 50.343", "As 4.009 6.008 50.343", "As 0.001 2.000 50.343", "Al -0.001 0.000 51.761", "Al 4.007 4.007 51.761", "Ga 4.007 0.000 51.758", "Ga -0.001 4.007 51.758", "As 2.003 0.002 53.176", "As 6.010 4.010 53.176", "As 6.011 -0.002 53.176", "As 2.004 4.005 53.176", "Al 2.003 2.004 54.591", "Al 6.011 6.011 54.591", "Ga 2.003 6.011 54.592", "Ga 6.011 2.004 54.592", "As 4.006 2.006 56.005", "As -0.001 6.013 56.005", "As 4.008 6.010 56.005", "As 0.000 2.003 56.005"]}, "run_times": ["r²SCAN relaxation in our DFT code, 19 runs (160 atoms): 224 to 663 s each on 16 vCPUs (AMD EPYC, Intel Xeon).", "search of the dopant's sites with the learned potential PET-MAD (160 atoms): 127 s on 16 vCPUs (Intel Xeon).", "r²SCAN single point in our DFT code, 7 runs (160 atoms): 361 to 664 s each on 32 vCPUs (AMD EPYC).", "HSE06 single point in our DFT code, 10 runs (160 atoms): 134 to 218 s each on 32 vCPUs (AMD EPYC, Intel Xeon).", "r²SCAN single point in our DFT code, 10 runs (160 atoms): 85 to 137 s each on 16 vCPUs (AMD EPYC).", "r²SCAN relaxation in our DFT code, 4 runs (320 atoms): 195 to 453 s each on 32 vCPUs (AMD EPYC).", "r²SCAN single point in our DFT code, 4 runs (320 atoms): 318 to 861 s each on 60 vCPUs (AMD EPYC, Intel Xeon).", "r²SCAN band edges of a bulk crystal in our DFT code, 4 runs (2 to 8 atoms): 2 to 16 s each on 16 vCPUs (AMD EPYC).", "HSE06 band edges of a bulk crystal in our DFT code, 2 runs (2 to 8 atoms): 8 to 33 s each on 16 vCPUs (AMD EPYC)."]}